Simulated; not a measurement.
{"title": "A matched pair for the selective deposition of Mo: MoCl₅, with butanal as the inhibitor, on TiN(100) and on SiO₂", "precursor": "MoCl₅ [molybdenum pentachloride]", "inhibitor": "butanal", "co-reactant": "H₂ [hydrogen]", "series": ["Selective deposition: MoCl₅ [molybdenum pentachloride], after butanal, on two surfaces. The first is each member in turn, and the second is amorphous SiO₂ with 4.1 OH per nm²", "Selective deposition: each precursor, after butanal, on two surfaces. The first is bare TiN(100), and the second is amorphous SiO₂ with 4.1 OH per nm²", "Selective deposition: MoCl₅ [molybdenum pentachloride], after each inhibitor, on two surfaces. The first is bare TiN(100), and the second is amorphous SiO₂ with 4.1 OH per nm²"], "method": "Plane-wave PAW DFT, on periodic slabs. Learned potentials quenched any glass and proposed the poses and paths, and r²SCAN+rVV10 refined the lowest, so it gives the structures, bond lengths and charges. The other functionals' energies are single points on those structures, with hybrids only where the slab has a gap. A lower pose or path may exist, and only a few sorts of first reaction were searched. On a layer those were up to three sorts at what is left of the surface, and one attack on the inhibitor.", "known_errors": "Such calculations failed our test of whether they predict a measured selectivity. A kinetic rule, which we fixed beforehand, turned their energies into a call of growth on one surface, on the other, or with no selectivity. It was right for 22 of 50 published cases (44%), where always saying “no selectivity” is right for 25. Of the 25 selective cases it got 6 and had 3 backwards, and it called 9 of the other 25 selective. Where all the functionals agreed it was right for 19 of 38. On 24 further cases it got 11, as does that same guess. This tests the slabs, the energies and that rule together, and says nothing of any one energy's accuracy. The simpler comparisons of rates that are given here weren't tested themselves, and neither they nor the methods' agreement should be read as a forecast of whether or where a film grows. Each surface is one small, ideal patch, which is taken to stay as it is. A rate is that of the most reactive site that was found, however scarce, so a face with few such sites can seem as reactive as one with many. Steps, grain boundaries, dirt, later reactions, the precursor's decomposition in the gas and the growth of nuclei are left out, so a ratio of first steps' rates isn't a film's selectivity. This method's transition states missed our check against measurements: r²SCAN+rVV10 put 18 of 19, mostly of small molecules on silicon and metals, lower against the gas than experiments do, and was off by 0.38 eV on average (76% of their mean size, or 3.7 decades in a rate at 250 °C), and rev-vdW-DF2 by 0.30 eV (59%). A second check judged r²SCAN+rVV10's mean errors by pass marks that we fixed beforehand. Its measurements are mostly of small molecules, and its desorptions mostly of weakly bound ones, near 200 K. The 55 free-energy barriers to desorption from metals were 22% off, mostly too high, which passes, but is no better than guessing one value for all (rev-vdW-DF2 was 30% off, mostly too low, and misses). Without Au and Ag r²SCAN+rVV10's error is 32%, which would miss. The 31 on bare oxides and graphite were 18% off, which passes (rev-vdW-DF2 was 29% off, and misses). The 20 prefactors of desorption were 1.5 decades off, mostly too high, which only just passes, but is no better than guessing one value for all. The 16 free-energy barriers to a first reaction on metals were 26% off, mostly too low, which misses (rev-vdW-DF2 was 26% off, mostly too low, and misses). The 14 free-energy barriers to a layer's decomposition on metals were 51% off, mostly too high, which misses, and is no better than guessing one value for all (rev-vdW-DF2 was 50% off, and misses). The worst was four times too high, in a perfect layer that left its fragments no free site, and 3 more layers gave no value. The 10 chances that a precursor reacts at a collision were 4.2 decades off, too high in 8, which misses, and is no better than guessing one value for all (rev-vdW-DF2 was 4.0 decades off, too high in 8, and misses). About half of those references are our estimates from the dose that saturates a face, whereas the calculation is for its best site. The 12 chances that H₂ or CH₄ reacts at a collision with a metal were 1.6 decades off, too high in 12, which passes (rev-vdW-DF2 was 1.0 decades off, too high in 10, and passes). The 43 full layers' densities were 27% off, which misses. On metals the outcome was right for 42 of 43 molecules that react on heating, and 18 of 27 that leave whole, which misses. Another 5 of its slowest cases hadn't ended. No rate was checked for a precursor of Mo, Ru or Hf, on a native oxide, or for any precursor on a layer. The SiO₂ slab isn't in its lowest form. The values here count from the slab as it was prepared, unless they say otherwise.", "definitions": "Energies are electronic ones, in eV, with no zero-point term. A binding energy, a top and a reaction energy count from the surface and the molecule apart, and are negative where they lie lower. A reaction's top is its highest saddle, or what stands in for one, and its products may lie higher still. Its barrier is that top above the whole molecule's bound state, as it's given. No barrier was searched between that state and the gas or a path's start, so the desorption barrier is taken as the binding's size. A reaction's values are those of the site where its path was followed, and its product may lie lower at another. A table of the fastest reaction's rates takes each method's own fastest at each temperature. But on a layer each reaction's way in from the gas was followed too, and gives the top where it's the harder step. A layer's loss counts from the intact layer, with any co-reactant apart. It's that of one of the better-held molecules, so a weaker one may go sooner, and the last ones later. A method that has no value for it is given r²SCAN+rVV10's in the fates. Those and the uptakes are a freshly dosed layer's, before any co-reactant. A star marks what is bound to the surface, and ·H a molecule or ligand that has taken up a hydrogen.", "rates": {"about": "Rates are by transition-state theory, from each named method's energies on r²SCAN+rVV10's structures, with a value for each temperature. The spread is the range of the methods' logarithms. rev-vdW-DF2 and optB88-vdW are close kin, so their agreement shows little. Gases are ideal, with their translation, rigid rotation, symmetry number and spin. Calculated vibrations are r²SCAN+rVV10's harmonic ones, of the whole molecule and of the surface's light atoms that it engages. A small imaginary one counts as real, and any under 50 cm⁻¹ is raised to that. Vibrations from the clean face are r²SCAN+rVV10's harmonic ones for the same sort of state without the inhibitor, so they leave out any entropy that crowding takes. Estimated vibrations come from a rule of ours, which turns a gas's rigid motions into soft vibrations and is fitted to calculated ones, so their prefactors are only typical ones. On 919 calculated states, most of them outside that fit, it misses the free energy's thermal part by 12% on average (about 13-fold in a rate at 280 °C), and by far more with bulky ligands, so it's shifted to match a like calculated state where there is one. Every site is taken to cover 0.2 nm², to match the calculated one, to ignore its neighbours and to trap each molecule that strikes it while it's empty. Desorption follows from that by detailed balance. “At once” marks a constant over kT/h, about 10¹³ s⁻¹, where this theory fails and no spread is given. A reaction's rate is how fast an unreacted site is converted for good, if that were its only reaction. A product can fall back until its by-product leaves, or until a further step uses it up, which is assumed to take a second. Only the time that a site spends unreacted is counted, so a rate can exceed that step's. A reaction with no barrier, whose product lies below the bound molecule, is taken straight from the gas, with no wait as that molecule, so its rate is an upper limit. A layer's group that leaves as a molecule counts as lost only once it's in the gas. An H atom that splits off an arriving molecule on a metal is assumed not to return. The rate includes the wait for a molecule, so it can't exceed the collisions, and methods that all reach that limit may still differ on the barrier. Tunnelling, other conformers and a weakly bound molecule's free gliding are left out, so the spread isn't the whole error. These are single steps on an ideal face, and not rates of growth.", "celsius": [250, 400, 550], "pressures_Pa": {"precursor": 10, "inhibitor": 100, "co-reactant": 100}}, "surfaces": {"TiN(100)": {"is": "bare TiN(100)", "work_function_eV": {"r²SCAN+rVV10": 2.79}}, "SiO₂": {"is": "amorphous SiO₂ with 4.1 OH per nm²", "note": "This is one patch of 1.5 nm² of one glass, whose sites differ from each other and from other patches'. It has strained small rings, and hollows about 5 Å deep.", "slab's_band_edges_from_the_vacuum_eV": {"r²SCAN+rVV10": {"highest_filled": -8.15, "lowest_empty": -1.93}, "HSE06-D3(BJ)": {"highest_filled": -9.09, "lowest_empty": -1.75}}}}, "precursor_on_the_clean_surfaces": {"TiN(100)": {"whole_molecule": {"held_by": "4 bonds between its Cl and the face's Ti and 1 bond between its Mo and the face's N", "shortest_distances_Å": {"its Cl to the face's Ti": 2.42, "its Mo to the face's N": 2.23}, "its_most_stretched_bond": "Mo–Cl, by 10%", "bader_charge_of_the_bound_molecule_e": -1.43, "binding_energy_eV": {"r²SCAN+rVV10": -6.57, "rev-vdW-DF2": -5.69, "optB88-vdW": -5.89, "spread": "0.88 eV (13%)"}, "vibrations": "calculated", "desorption": {"log10_prefactor_per_second_at_400_C": 18.9, "log10_rate_constant_per_second": {"r²SCAN+rVV10": [-43.1, -29.3, -20.5], "rev-vdW-DF2": [-34.6, -22.7, -15.1], "optB88-vdW": [-36.6, -24.2, -16.4], "spread": [8.5, 6.6, 5.4]}}}, "fastest_reaction_by_r²SCAN+rVV10_at_400_C": {"equation": "MoCl₅ → MoCl₄* + Cl*", "doubts": ["Some of these results are doubtful; see the notes after them."], "sort": "scission of its Mo–Cl bond", "lengths_at_its_top_Å": {"Mo–Cl, parting": 3.46}, "bader_charge_of_the_gas's_atoms_at_its_end_e": -1.78, "reaction_energy_eV": {"r²SCAN+rVV10": -6.79, "rev-vdW-DF2": -5.97, "optB88-vdW": -6.19, "spread": "0.82 eV (12%)"}, "vibrations": "calculated", "log10_prefactor_per_second_at_400_C": 12.8, "notes_on_the_results": {"doubts": ["By r²SCAN+rVV10 at 400 °C its product mostly falls back, so its rate rests on the assumed further step, and would be higher if that is quicker."]}}}, "SiO₂": {"whole_molecule": {"held_by": "1 bond between its Mo and the face's O and 1 hydrogen bond between its Cl and the face's H", "shortest_distances_Å": {"its Mo to the face's O": 2.28, "its Cl to the face's H": 2.11}, "bader_charge_of_the_bound_molecule_e": -0.04, "binding_energy_eV": {"r²SCAN+rVV10": -1.08, "rev-vdW-DF2": -0.9, "optB88-vdW": -1.18, "HSE06-D3(BJ)": -1.15, "spread": "0.28 eV (26%)"}, "vibrations": "calculated", "desorption": {"log10_prefactor_per_second_at_400_C": 17.6, "log10_rate_constant_per_second": {"r²SCAN+rVV10": [8.3, 10.4, 11.7], "rev-vdW-DF2": [10.0, 11.7, 12.8], "optB88-vdW": [7.4, 9.7, 11.1], "HSE06-D3(BJ)": [7.6, 9.9, 11.3], "spread": [2.6, 2.0, 1.7]}}}, "fastest_reaction_by_r²SCAN+rVV10_at_400_C": {"equation": "O–H* + MoCl₅ → O–MoCl₄* + HCl", "doubts": ["Some of these results are doubtful; see the notes after them."], "sort": "exchange of its Cl with the face's O–H", "lengths_at_its_top_Å": {"O–H, parting": 1.83, "H–Cl, forming": 1.31, "Mo–O, forming": 1.96}, "reaction_energy_with_the_by_product_in_the_gas_eV": {"r²SCAN+rVV10": -0.2, "rev-vdW-DF2": -0.15, "optB88-vdW": -0.4, "HSE06-D3(BJ)": -0.35, "spread": "0.25 eV (125%)"}, "the_same_with_the_product_settled_to_a_lower_form_which_the_rates_do_not_use_eV": {"r²SCAN+rVV10": -0.67, "rev-vdW-DF2": -0.5, "optB88-vdW": -0.65, "HSE06-D3(BJ)": -0.72, "spread": "0.22 eV (33%)"}, "desorption_barrier_of_the_by_product_eV": {"r²SCAN+rVV10": 0.34, "rev-vdW-DF2": 0.31, "optB88-vdW": 0.4, "HSE06-D3(BJ)": 0.37, "spread": "0.09 eV (26%)"}, "vibrations": "calculated", "log10_prefactor_per_second_at_400_C": 13.3, "notes_on_the_results": {"doubts": ["Another proposed path, which might be lower, came to nothing in DFT."]}}, "other_reactions": [{"equation": "MoCl₅ → MoCl₄* + Cl*", "no_result": "DFT followed it, but its top, its product or its rate was unsound, so its values are left out. As calculated it wasn't clearly faster than those that are given, though it might be."}]}}, "inhibitor_on_the_clean_surfaces": {"TiN(100)": {"whole_molecule": {"held_by": "1 bond between its O and the face's Ti and 1 bond between its C and the face's Ti", "shortest_distances_Å": {"its O to the face's Ti": 1.83, "its C to the face's Ti": 2.26}, "its_most_stretched_bond": "C–O, by 19%", "bader_charge_of_the_bound_molecule_e": -1.01, "binding_energy_eV": {"r²SCAN+rVV10": -1.59, "rev-vdW-DF2": -1.19, "optB88-vdW": -1.39, "spread": "0.40 eV (25%)"}, "vibrations": "calculated", "desorption": {"log10_prefactor_per_second_at_400_C": 18.3, "log10_rate_constant_per_second": {"r²SCAN+rVV10": [3.9, 7.1, 9.2], "rev-vdW-DF2": [7.7, 10.1, 11.6], "optB88-vdW": [5.8, 8.6, 10.4], "spread": [3.8, 3.0, 2.4]}}}, "fastest_reaction_by_r²SCAN+rVV10_at_400_C": {"equation": "butanal → C₄H₇O* + H*, by C–H scission, on the face's metal atoms", "doubts": ["Some of these results are doubtful; see the notes after them."], "sort": "scission of one of its C–H bonds on the face's metal atoms", "lengths_at_its_top_Å": {"C–H, parting": 1.64}, "bader_charge_of_the_gas's_atoms_at_its_end_e": -1.18, "vibrations": "calculated", "log10_prefactor_per_second_at_400_C": 13.6, "notes_on_the_results": {"doubts": ["By r²SCAN+rVV10 at 400 °C its H could return within a second, so its rate holds only if that H is carried off."]}}, "other_reactions": [{"equation": "butanal → C₄H₈O*, with new covalent bonds", "notes_on_the_results": {"doubts": ["At 400 °C its product mostly falls back."]}}, {"equation": "butanal → C₄H₇O* + H*, by C–H scission, with the H going to the face's N", "notes_on_the_results": {"doubts": ["At 400 °C its product mostly falls back."]}}]}, "SiO₂": {"whole_molecule": {"held_by": "2 hydrogen bonds between its O and the face's H", "shortest_distances_Å": {"its O to the face's H": 1.8}, "bader_charge_of_the_bound_molecule_e": 0.05, "binding_energy_eV": {"r²SCAN+rVV10": -1.19, "rev-vdW-DF2": -1.14, "optB88-vdW": -1.36, "HSE06-D3(BJ)": -1.23, "ωB97M-V": -1.19, "spread": "0.22 eV (18%)"}, "vibrations": "calculated", "desorption": {"log10_prefactor_per_second_at_400_C": 17.8, "log10_rate_constant_per_second": {"r²SCAN+rVV10": [7.6, 9.9, 11.3], "rev-vdW-DF2": [8.1, 10.2, 11.6], "optB88-vdW": [5.9, 8.6, 10.2], "HSE06-D3(BJ)": [7.2, 9.5, 11.0], "ωB97M-V": [7.6, 9.9, 11.3], "spread": [2.2, 1.6, 1.4]}}}, "fastest_reaction_by_r²SCAN+rVV10_at_400_C": {"equation": "butanal → C₄H₈O*, with new covalent bonds", "sort": "a reaction in which the face's O–Si bond parts", "lengths_at_its_top_Å": {"O–Si, parting": 1.91, "C–O, forming": 1.87, "O–Si, forming": 1.84}, "bader_charge_of_the_gas's_atoms_at_its_end_e": -0.22, "vibrations": "calculated and estimated", "log10_prefactor_per_second_at_400_C": 12.0}, "other_reactions": [{"equation": "O–H* + butanal → O–(butanal·H)*", "notes_on_the_results": {"doubts": ["At 400 °C its product mostly falls back."]}}]}}, "inhibitor_layers": {"TiN(100)": {"form": "a layer of C₄H₇O from butanal, held by O–Ti bonds (butanal → C₄H₇O* + ½ H₂)", "molecules_in_the_cell": 10, "molecules_per_nm2": 5.6, "height_Å": 6.5, "bonds_to_the_face": {"O–Ti": {"for_each_molecule": 1.0, "mean_Å": 1.87}, "C–Ti": {"for_each_molecule": 0.2, "mean_Å": 2.59}}, "share_of_the_face_hidden_from_above": 0.99, "widest_opening_from_above_Å": 0.6, "widest_opening_with_one_missing_Å": 0.5, "energy_of_adding_the_first_eV": {"r²SCAN+rVV10": -1.5, "rev-vdW-DF2": -1.24, "optB88-vdW": -1.39, "spread": "0.26 eV (17%)"}, "loss_by_H₂": {"equation": "C₄H₇O* + H₂ → butanal + H*", "doubts": ["Some of these results are doubtful; see the notes after them."], "reaction_energy_with_the_by_product_in_the_gas_eV": {"r²SCAN+rVV10": 1.76, "rev-vdW-DF2": 1.54, "optB88-vdW": 1.75, "spread": "0.22 eV (12%)"}, "vibrations": "calculated", "log10_rate_per_molecule_per_second": {"r²SCAN+rVV10": [-7.4, -3.7, -1.5], "rev-vdW-DF2": [-5.3, -2.4, -1.1], "optB88-vdW": [-7.3, -3.6, -1.5], "spread": [2.1, 1.3, 0.4]}, "notes_on_the_results": {"doubts": ["The layer is crowded, in that its weakest molecule gains 0.4 eV less than a lone one in r²SCAN+rVV10. Any one molecule's loss can relieve that, so a fast loss may only thin the layer."]}}}, "SiO₂": {"no_layer": "No layer was built, since by r²SCAN+rVV10 the whole molecule leaves within a second even at 100 °C, and no reaction that was found would leave a lasting product within an hour at 1 kPa and up to 400 °C."}}, "precursor_on_a_full_layer": {"TiN(100)": {"cell": "1.78 nm², with 280 atoms in the slab and its layer, 2×2 k-points and a cutoff of 540 eV", "doubts": ["Some of these results are doubtful; see the notes after them."], "whole_molecule": {"held_by": "the charge that it has traded with the surface, with no bond or hydrogen bond, going by distances", "shortest_distances_Å": {"its Cl to an inhibitor's H": 2.61}, "height_of_its_Mo_above_the_undisturbed_layer's_highest_heavy_atom_Å": 0.4, "bader_charge_of_the_bound_molecule_e": -0.77, "binding_energy_eV": {"r²SCAN+rVV10": -1.5, "rev-vdW-DF2": -1.06, "optB88-vdW": -1.42, "spread": "0.44 eV (29%)"}, "vibrations": "estimated", "desorption": {"log10_prefactor_per_second_at_400_C": 16.8, "log10_rate_constant_per_second": {"r²SCAN+rVV10": [3.8, 6.7, 8.5], "rev-vdW-DF2": [8.0, 10.0, 11.2], "optB88-vdW": [4.5, 7.3, 9.0], "spread": [4.2, 3.3, 2.7]}}}, "notes_on_the_results": {"doubts": ["The bound precursor is partly or wholly an ion, with no bond to the face or the layer. Such ions repel, so this binding holds only for about one to a cell, and doesn't show that they would fill the sites. No hybrid checked that transfer of charge, which semilocal functionals tend to overstate."]}}}, "precursor_on_a_layer_with_one_molecule_missing": {"TiN(100)": {"cell": "1.78 nm², with 268 atoms in the slab and its layer, 2×2 k-points and a cutoff of 540 eV", "doubts": ["Some of these results are doubtful; see the notes after them."], "whole_molecule": {"held_by": "the charge that it has traded with the surface, with no bond or hydrogen bond, going by distances", "shortest_distances_Å": {"its Cl to an inhibitor's H": 2.61}, "height_of_its_Mo_above_the_undisturbed_layer's_highest_heavy_atom_Å": 0.2, "bader_charge_of_the_bound_molecule_e": -0.8, "binding_energy_eV": {"r²SCAN+rVV10": -1.81, "rev-vdW-DF2": -1.33, "optB88-vdW": -1.67, "spread": "0.48 eV (27%)"}, "vibrations": "estimated", "desorption": {"log10_prefactor_per_second_at_400_C": 16.8, "log10_rate_constant_per_second": {"r²SCAN+rVV10": [0.7, 4.4, 6.6], "rev-vdW-DF2": [5.4, 7.9, 9.5], "optB88-vdW": [2.1, 5.4, 7.5], "spread": [4.7, 3.5, 2.9]}}}, "fastest_reaction_by_r²SCAN+rVV10_at_400_C": {"equation": "[C₄H₇O]* + MoCl₅ → Cl* + [C₄H₇O]MoCl₄*, where the inhibitor's group is in square brackets", "doubts": ["Some of these results are doubtful; see the notes after them."], "sort": "an attack at the O that anchors the inhibitor, with a ligand going to the face's Ti", "vibrations": "estimated", "notes_on_the_results": {"doubts": ["No barrier was found on the path to its product, so its rate is an upper limit.", "That nothing hinders its way from the gas is the learned potential's finding alone.", "Other bonds changed too, or an inhibitor was pushed up, and the energies include that."]}}, "notes_on_the_results": {"doubts": ["The bound precursor is partly or wholly an ion, with no bond to the face or the layer. Such ions repel, so this binding holds only for about one to a cell, and doesn't show that they would fill the sites. No hybrid checked that transfer of charge, which semilocal functionals tend to overstate."]}}}, "comparison": {"about": "These are calculated steps on ideal slabs, and no forecast of whether or where a film grows, even where the methods agree. A rule that we built on such steps called 22 of 50 published cases of selective deposition rightly (44%), where always saying “no selectivity” gets 25. What follows comes from the same states as the rates above. The precursor's uptake is how often an empty site gains it for at least a second. Where the bound molecule stays that long, every collision is assumed to count, less any that a calculated saddle before that state turns back. Otherwise it's the collisions times the chance of its likeliest reaction that leaves its central atom there. It has a range where a product can fall back or carry that atom off, or where the whole molecule, if it ignored its neighbours, would fill most sites but leaves within a second, as the further step that uses that state up takes a second or no time. Where r²SCAN+rVV10 has a by-product leave within that second, its calculated exit is the further step, and gives no range. By our own criterion the inhibitor stays where a lone molecule takes the layer's form within 100 s at 100 Pa, and then can't return to the gas within a second. A form that loses an H to a metal, or an acidic one to a bare metallic nitride's N or a metal's adsorbed O (whose hop to the metal is assumed), stays instead unless it's over 0.2 eV uphill in free energy, with that H adsorbed or gone as H₂ at 0.1 Pa, and always where we lack the H's energy. The layer is then taken to be complete, unless heat removes one of its molecules, or takes one over the top of a scission on a metal (other than a β hydrogen's), within a second, which may only thin it, and the precursor then has no rate. Nor has it where a form that wouldn't last crosses such a top, or loses one of two fragments other than H, sooner than it returns to the gas. Otherwise, where no form stays the surface is taken to be clean, though a few molecules may still break there, and where only another form does, whose layer wasn't calculated, the precursor has no rate. A layer is full by our own cut-off on what a further molecule gains, and a missing molecule's site is as it was before the inhibitor came. Further bonds, cross-links and reactions of a molecule's leftover ligands are left out, and only a few sorts of loss were searched. A form that has given off a by-product is assumed not to return, though on a hydroxylated oxide it might, by taking a neighbouring OH's proton.", "the_inhibitor's_fate": {"TiN(100)": {"note": "These leave out its decomposition, which has no calculated rate.", "r²SCAN+rVV10": ["stays unless it decomposes", "stays unless it decomposes", "stays unless it decomposes"], "rev-vdW-DF2": ["stays unless it decomposes", "stays unless it decomposes", "stays but may not fill its layer"], "optB88-vdW": ["stays unless it decomposes", "stays unless it decomposes", "stays unless it decomposes"]}, "SiO₂": {"r²SCAN+rVV10": ["reacts too slowly to stay", "reacts too slowly to stay", "reacts too slowly to stay"], "rev-vdW-DF2": ["reacts too slowly to stay", "reacts too slowly to stay", "doesn't stay"], "optB88-vdW": ["reacts too slowly to stay", "reacts too slowly to stay", "doesn't stay"], "HSE06-D3(BJ)": ["reacts too slowly to stay", "reacts too slowly to stay", "reacts too slowly to stay"], "ωB97M-V": ["reacts too slowly to stay", "reacts too slowly to stay", "reacts too slowly to stay"]}}, "log10_of_the_precursor's_uptake_on_TiN(100)_over_that_on_SiO₂": {"without the inhibitor": {"r²SCAN+rVV10": [1.0, 1.8, 2.2], "rev-vdW-DF2": [2.0, 2.5, 2.8], "optB88-vdW": [0.0, 0.4, 1.0], "spread": [2.0, 2.1, 1.8]}}, "at_400_C": {"the inhibitor": "By r²SCAN+rVV10, on TiN(100) the inhibitor stays unless it decomposes, and on SiO₂ it reacts too slowly to stay. On TiN(100) the layer's form lasts only if the H that it loses is carried off. On TiN(100) no rate is given for the layer's loss by heat.", "without the inhibitor": "By r²SCAN+rVV10, on TiN(100) the precursor binds by 6.6 eV and stays, and is assumed to be taken up at every collision, which is an upper limit, as any barrier on its way in is left out. On SiO₂ the precursor is taken up by reacting (O–H* + MoCl₅ → O–MoCl₄* + HCl), at about 10^2 s⁻¹. On SiO₂ that reaction may have an easier way than the one that is given, so the rate may be too low. Its calculated uptake is at least tenfold faster on TiN(100) by r²SCAN+rVV10 and rev-vdW-DF2, but within tenfold on the two by optB88-vdW. It's over 1 s⁻¹ on both by all 3 methods."}}}